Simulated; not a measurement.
{"series": "The stacking fault on (1 1 0), with a shift of 1/4[1 -1 1] in C11b WSi2, by normal strain", "what_changes": "the normal strain", "about": "These values are gathered from the members' own records, and the series may have further members that aren't given here. A pair of members is compared in the methods that have both. The methods disagree on it if two put it in opposite orders, each by more than any stated margin, and it's otherwise too close to tell if one is within that margin. Signs are counted likewise. A percentage is null where the mean size is within the margin. Agreement between methods doesn't show that they're right.", "quantities": [{"quantity": "the fault's energy, in mJ/m²", "methods_and_checks": [{"for": ["−3% of normal strain", "+3% of normal strain"], "about": "r²SCAN relaxed a member in the DFT code, with plane waves and PAW, and any other functional is a single point on that structure, scaled to its own volume but for HSE06 and TASK. The strain lies along the normal, with the plane's lattice held, and the crystal free to shear. Every functional's energy is at r²SCAN's constant normal stress, and counts the work done against that, which is most of the strain's effect, so their agreement on it says little. This method missed its check against measurements. On 15 faults in eight ordered metals the median error was 41% (57 mJ/m²), 13 were too high, seven of them twofold or more, and only 52 of 75 pairs were in the right order. The effect of strain or of carriers hasn't been checked against measurements."}, {"for": ["none"], "about": "r²SCAN relaxed a member in the DFT code, with plane waves and PAW, and any other functional is a single point on that structure, scaled to its own volume but for HSE06 and TASK. This method missed its check against measurements. On 15 faults in eight ordered metals the median error was 41% (57 mJ/m²), 13 were too high, seven of them twofold or more, and only 52 of 75 pairs were in the right order."}], "members": [{"member": "−3% of normal strain", "r2SCAN": 399.0, "PBEsol": 361.0, "RPBE": 347.0, "LDA": 362.0}, {"member": "none", "r2SCAN": 518.0, "PBEsol": 472.0, "RPBE": 465.0, "LDA": 475.0}, {"member": "+3% of normal strain", "r2SCAN": 572.0, "PBEsol": 518.0, "RPBE": 511.0, "LDA": 524.0}], "agreement": {"margin": 2.0, "all methods": {"on_each_member's_sign": {"agree": 3, "disagree": 0}, "on_each_pair's_order": {"agree": 3, "disagree": 0}}, "PBEsol against r2SCAN": {"on_each_member's_sign": {"agree": 3, "disagree": 0}, "on_each_pair's_order": {"agree": 3, "disagree": 0}, "mean_difference": -46.0, "mean_absolute_difference_as_percent_of_the_mean_size": 9.3, "mean_absolute_difference_in_changes_between_members_as_percent_of_their_mean_size": 9.2}, "RPBE against r2SCAN": {"on_each_member's_sign": {"agree": 3, "disagree": 0}, "on_each_pair's_order": {"agree": 3, "disagree": 0}, "mean_difference": -55.3, "mean_absolute_difference_as_percent_of_the_mean_size": 11.1, "mean_absolute_difference_in_changes_between_members_as_percent_of_their_mean_size": 5.2}, "LDA against r2SCAN": {"on_each_member's_sign": {"agree": 3, "disagree": 0}, "on_each_pair's_order": {"agree": 3, "disagree": 0}, "mean_difference": -42.7, "mean_absolute_difference_as_percent_of_the_mean_size": 8.6, "mean_absolute_difference_in_changes_between_members_as_percent_of_their_mean_size": 6.4}}}]}